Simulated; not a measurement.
{"property": "capture of carriers at a defect's level", "host": "wurtzite AlN", "formula": "AlN", "space_group": "P6_3mc", "defect": "O on a site of N next to Ti on a site of Al", "symbol": "O_N–Ti_Al", "level": "(0/-1)", "series": ["Capture at the levels of O_N–Ti_Al in wurtzite AlN", "Capture at the (0/-1) level of O_N in wurtzite AlN, alone and with a neighbouring defect", "Capture at the (0/-1) level of Ti_Al in wurtzite AlN, alone and with a neighbouring defect"], "method": "Every value is calculated by DFT, and not measured, in our plane-wave PAW DFT code. Each is under its method's name: the screened hybrid HSE06; DD-r²SCAN, which is r²SCAN with a share of 1/ε∞ = 0.236 of unscreened exact exchange; the middle-range hybrid HISS; or plain r²SCAN, whose gap is too narrow. The cell has 160 sites, on r²SCAN's lattice, with one mean-value k-point and smooth cutoffs centred on 510 eV (HSE06 and HISS) and 540 eV (DD-r²SCAN and r²SCAN). Each charge's start came from a search of many sites, shapes and spins in r²SCAN and HSE06, on an earlier build. HSE06 relaxed those starts. To find two states that a downhill path joins, one charge's structure is then given the other charge and relaxed. Each method relaxed both states at those spins, and followed each along the line through the minima, with closed shells kept unpolarised. Lower electronic states were searched for at both minima's structures, and not at the other points. The points take a looser SCF tolerance than the default, which moved a test's energy by under 0.2 meV. Where the carrier leaves its orbital on the defect, the difference of the two curves is extended as a straight line. Levels have Kumagai and Oba's correction (Phys. Rev. B 89, 195205), and count from that method's own band edges. The ions beyond the cell are added, as a second vibration that a point charge displaces, to the relaxation energies, Huang–Rhys factors, light, barriers and cross-sections. Cross-sections follow Alkauskas, Yan and Van de Walle (Phys. Rev. B 90, 075202), on each method's anharmonic curves. All take HSE06's electron–phonon coupling with the bands within 26 meV of the edge, uncorrected for the cell's charge, and a point charge's Sommerfeld factor at HSE06's harmonic mean mass. That analysis is by our own code. There is no spin–orbit coupling, dispersion term, vibrational entropy or narrowing of the gap by vibrations.", "lab_check": {"result": "This kind missed most of the marks that were set before it was compared with measurements. Only its levels passed. The figures are HSE06's, mostly for Si, Ge and GaN, and no gate oxide or silicon nitride was checked.", "levels": "Passed in HSE06 and DD-r²SCAN, and missed in the other two. 55 of 57 were found, and missed by 0.13 eV on average (10% of the gap), and by up to 0.67. DD-r²SCAN's missed by 0.13, HISS's by 0.18 and r²SCAN's by 0.28. Differences within a host missed by 0.14 eV, which is 90% of their mean size, though those over 0.2 eV had the right sign in 93% of pairs. The only three in oxides (Ga₂O₃ and ZnO) were all about 0.4 eV too shallow (34 to 71% of their depth). HSE06's gaps of GaN and AlN are 8% too narrow, and the other hybrids' 5 to 16% too wide. Oxides' gaps may be further off.", "relaxation_energies": "Missed. 20 were too large by 0.17 eV on average (53% of the measured mean), as an offset and not a factor, and the other hybrids' were larger still. In GaN about 0.07 eV of that comes from how the measured ones are defined. Changes within a host were good to 28%, and those over 0.1 eV had the right sign in 96% of pairs. Ten phonon energies were 37% too low, largely as they leave out the ions beyond the cell.", "light": "Missed. All 16 energies were too low, by 0.45 eV on average (17%; DD-r²SCAN's missed by 12% and HISS's by 11%) and by up to 1.3 in ZnO, though changes over 0.2 eV within a host all had the right sign. Ten widths in GaN were within 11% on average, but their order was unreliable.", "cross_sections": "Missed badly. 30 of 44 got a value. The 16 that release under three times their relaxation energy were off by a median factor of 10, and by up to 10⁵. The other 14 were off by a median factor of about 6,000, and by up to 10¹⁰ or more, nearly all too low, as were all 7 at attractive centres.", "barriers": "Missed. The cross-sections' own had a value for only 11, which missed by 0.02 eV on average, or as much as their size. Of the 16 classical barriers on the curves, 8 were under 0.1 eV, and the rest were 0.12 to 2.3 eV. So a high barrier or a small cross-section here doesn't show that the real capture is slow."}, "known_error": "A random sample, of 69 levels of 25 defects, was repeated in HSE06 in a cell about twice as large, at one k-point. In gaps over 2 eV the levels moved by 0.3% of the gap on average, the relaxation energies by 1.5% of their mean and the barriers by 5% of theirs. In narrower gaps those were 1.3%, 7% and 27%, the last mostly in a few cases. Cross-sections typically moved under twofold, but at worst by over 10⁵ (in Ge). By the later, fuller set of those repeats, about one in nine distances between the minima, and one in seven Huang–Rhys factors, moved by 10% or more. Searching 26 crossings in all coordinates changed their barriers by about 20% of their mean, and lowered 5 by over 0.1 eV. In a small cell, VASP's HSE06 repeated 172 sums of the two relaxation energies to 0.3% of their mean in the wider gaps, and to 0.5% in the narrower. In one more it ended in another electronic state, and was 55% higher. A barrier that rests on an extended curve is rough. Searching 61 defects again, with three times the random moves, found a lower state at 7 of their 183 stable charges (4%).", "definitions": "Q is the mass-weighted distance along the straight line from the higher charge's minimum (x = 0) to the lower's (x = 1). A charge's relaxation energy is its energy at the other's structure above its own minimum. Its phonon energy is from the cell's curvature along Q about that minimum, and its Huang–Rhys factor counts the phonons in its relaxation. A barrier on the curves is the least classical energy at which the two states meet, with the carrier at its band's edge. Tunnelling or a crossing off the line can make a real activation energy far lower, and a repulsive centre's field adds to it. Marcus's is (released − λ)²/4λ, for the mean relaxation energy λ, where the two are within twofold. A capture is inverted if it releases more than the final charge's relaxation energy. Light's energies are vertical ones, between the level and that band's edge. They're given where they lie in the gap and both charges keep the carrier on the defect, and don't show that it glows. A width is at half height, for a Gaussian. It takes one vibration along the line for all those in the cell, and so is narrower than they would give wherever soft and stiff ones both take part. A cross-section is for direct capture by many phonons alone, into one final structure, and is the coefficient over √(3kT/m), with the density-of-states mass. It leaves out capture through excited or hydrogen-like states, other vibrations, Auger capture and light, so a real one can be far larger. The carrier is taken to be in its band, though many oxides trap holes by themselves. A host's atom between the sites, with an empty site beside it, has sometimes just swung aside by about 1 Å, with its bonds whole. A small v is a vacancy.", "band_gap_eV": {"HSE06": 5.59, "DD-r²SCAN": 6.65, "HISS": 6.62, "r²SCAN": 4.91}, "level_above_valence_band_eV": {"HSE06": 5.28, "DD-r²SCAN": 5.83, "HISS": 5.93, "r²SCAN": 4.61}, "distance_between_the_minima_u½Å": {"HSE06": 2.0, "DD-r²SCAN": 2.1, "HISS": 2.07, "r²SCAN": 1.96}, "longest_move_of_an_atom_Å": {"HSE06": 0.18, "DD-r²SCAN": 0.19, "HISS": 0.19, "r²SCAN": 0.17}, "part_of_each_relaxation_energy_from_ions_beyond_the_cell_eV": 0.2, "states": [{"charge": 0, "net_spin_μB": 2, "structure_in_HSE06": "One O lies 0.32 Å from a 4-fold site of N, with 3 Al at 1.86 to 1.89 Å and 1 Ti at 2.16 Å. One Ti lies on a 4-fold site of Al, with 3 N at 2.06 to 2.14 Å and 1 O at 2.16 Å. Those two atoms are 2.16 Å apart.", "relaxation_energy_eV": {"HSE06": 1.0, "DD-r²SCAN": 1.15, "HISS": 1.22, "r²SCAN": 0.93}, "phonon_energy_meV": {"HSE06": 45, "DD-r²SCAN": 46, "HISS": 48, "r²SCAN": 45}, "Huang_Rhys_factor": {"HSE06": 20.0, "DD-r²SCAN": 22.0, "HISS": 23.0, "r²SCAN": 18.0}}, {"charge": -1, "net_spin_μB": 3, "structure_in_HSE06": "One O lies 0.44 Å from a 4-fold site of N, with 3 Al at 1.80 to 1.91 Å and 1 Ti at 2.16 Å. One Ti lies on a 4-fold site of Al, with 3 N at 2.06 to 2.21 Å and 1 O at 2.16 Å. Those two atoms are 2.16 Å apart.", "relaxation_energy_eV": {"HSE06": 0.84, "DD-r²SCAN": 1.0, "HISS": 0.99, "r²SCAN": 0.84}, "phonon_energy_meV": {"HSE06": 44, "DD-r²SCAN": 46, "HISS": 47, "r²SCAN": 44}, "Huang_Rhys_factor": {"HSE06": 16.0, "DD-r²SCAN": 19.0, "HISS": 19.0, "r²SCAN": 16.0}}], "electron_capture": {"reaction": "O_N–Ti_Al(0) + e⁻ → O_N–Ti_Al(-1)", "centre": "neutral", "energy_released_eV": {"HSE06": 0.32, "DD-r²SCAN": 0.82, "HISS": 0.69, "r²SCAN": 0.29}, "barrier_on_the_curves_eV": {"DD-r²SCAN": 0.02, "HISS": 0.04}, "Marcus's_barrier_eV": {"HSE06": 0.1, "DD-r²SCAN": 0.01, "HISS": 0.04, "r²SCAN": 0.1}, "absorbed_light_that_frees_the_carrier_eV": {"HSE06": 1.32, "DD-r²SCAN": 1.97, "HISS": 1.92, "r²SCAN": 1.22}, "direct_multiphonon_cross_section_at_300_K_cm²": {"HSE06": 4.7e-16, "DD-r²SCAN": 3e-14, "HISS": 1.1e-14, "r²SCAN": 4.1e-16}, "its_range_among_the_hybrids_in_decades": 1.8, "in_HSE06": {"coupling_eV_per_u½Å": 0.08, "coupling_taken_at": "O_N–Ti_Al(-1)", "Sommerfeld_factor_at_300_K": 1.0, "coefficient_at_300_K_cm³_per_s": 9.9e-09, "cross_section_cm²": {"150 K": 1.9e-16, "450 K": 8.5e-16}, "its_activation_energy_near_300_K_eV": 0.04}}, "hole_capture": {"reaction": "O_N–Ti_Al(-1) + h⁺ → O_N–Ti_Al(0)", "centre": "attractive", "energy_released_eV": {"HSE06": 5.28, "DD-r²SCAN": 5.83, "HISS": 5.93, "r²SCAN": 4.61}, "barrier_rests_on_an_extended_curve_in": "HSE06 and r²SCAN", "barrier_on_the_curves_eV": {"HSE06": "over 2.5", "DD-r²SCAN": "over 2.5", "HISS": "over 2.5", "r²SCAN": "over 2.5"}, "Marcus's_barrier_eV": {"HSE06": "over 2.5", "DD-r²SCAN": "over 2.5", "HISS": "over 2.5", "r²SCAN": "over 2.5"}, "emitted_light_eV": {"HSE06": 4.28, "DD-r²SCAN": 4.68, "HISS": 4.7, "r²SCAN": 3.68}, "its_width_at_0_K_eV": {"HSE06": 0.51, "DD-r²SCAN": 0.53, "HISS": 0.56, "r²SCAN": 0.49}, "doubts_on_the_cross_section": "In HSE06 the capture releases over three times its relaxation energy, where one vibration gives far too little, and other routes usually take over. The coupling along the line is very weak, as it is where symmetry forbids it, so other vibrations, or a band just past the edge, may carry the capture. An attractive centre often captures much faster through its hydrogen-like states.", "direct_multiphonon_cross_section_at_300_K_cm²": {"HSE06": "under 1e-24", "DD-r²SCAN": "under 1e-24", "HISS": "under 1e-24", "r²SCAN": "under 1e-24"}, "in_HSE06": {"coupling_eV_per_u½Å": 0.0037, "coupling_taken_at": "O_N–Ti_Al(0)", "Sommerfeld_factor_at_300_K": 16.0}}, "agreement_between_methods": {"the_level_lies": {"in the gap's upper half": "HSE06, DD-r²SCAN, HISS and r²SCAN"}, "the_lower_barrier_on_the_curves_is": {"the electron's": "HSE06, DD-r²SCAN, HISS and r²SCAN"}, "the_electron's_capture_is": {"not inverted": "HSE06, DD-r²SCAN, HISS and r²SCAN"}, "the_hole's_capture_is": {"inverted": "HSE06, DD-r²SCAN, HISS and r²SCAN"}, "range_of_λ_among_the_hybrids_as_percent_of_its_mean": 18}, "atoms_in_HSE06": {"orbital_that_takes_the_carrier": "By Löwdin's projections at x = 0.5 and one k-point, which can make like atoms differ, it has 52% on Ti1 (mostly d), 10% on Al1 (mostly p) and 7% on Al4 (mostly p), and 3% on the half of the atoms that is furthest from the defect.", "bonds_and_near_distances_that_change_most_Å_from_0_to_-1": ["Ti1–Al1 3.18 → 2.85", "N1–Ti1 2.055 → 2.162", "Al1–N4 1.854 → 1.947", "N3–Ti1 2.143 → 2.213", "Al2–O1 1.858 → 1.796", "Al4–N6 1.883 → 1.943", "Al5–N5 1.907 → 1.853"], "columns": "atom | place at x = 0, in Å from the defect's middle | move to x = 1, in Å | moments at x = 0 and 1, in μB | Bader charges likewise", "nearest_atoms": ["O1 | 0.90 0.53 -0.27 | 0.00 0.15 -0.07 | 0.06 0.11 | -1.77 -1.81", "Ti1 | -0.90 -0.53 0.27 | 0.16 -0.07 -0.01 | 1.54 1.81 | 1.47 1.18", "Al1 | 2.27 -0.53 0.42 | -0.17 -0.06 0.02 | 0.02 0.20 | 2.50 2.31", "Al2 | 0.68 2.24 0.42 | -0.01 0.05 0.00 | 0.02 0.03 | 2.50 2.50", "Al3 | 0.67 0.39 -2.13 | 0.00 0.01 -0.01 | 0.03 0.05 | 2.49 2.49", "N1 | -2.64 0.46 -0.22 | 0.05 -0.02 0.03 | 0.04 0.04 | -2.38 -2.41", "N2 | -0.92 -2.52 -0.22 | -0.05 -0.05 -0.04 | 0.04 0.07 | -2.38 -2.43", "N3 | -0.92 -0.53 2.41 | -0.02 0.01 0.05 | 0.03 0.06 | -2.40 -2.43", "N4 | 3.77 0.38 -0.18 | -0.07 -0.03 0.03 | 0.00 0.00 | -2.48 -2.47", "N5 | 2.17 -2.31 -0.18 | 0.07 -0.07 -0.03 | 0.00 0.08 | -2.48 -2.54", "Al4 | 0.63 -3.27 0.41 | 0.00 0.10 0.01 | 0.01 0.11 | 2.48 2.47", "Al5 | 3.74 -3.22 0.42 | 0.02 -0.02 0.00 | 0.00 0.01 | 2.48 2.48", "N6 | 0.66 -5.05 -0.17 | 0.00 0.03 0.01 | 0.00 0.00 | -2.48 -2.48"]}, "curves_in_HSE06": {"columns": "x | Q in u½Å | the cell's energy in eV above its own minimum, of O_N–Ti_Al(0) | of O_N–Ti_Al(-1). Brackets mark a point that the curve leaves out, as one charge's electrons are changing their state there or before it, and a dash one that wasn't obtained.", "points": ["-1.63 | -3.25 | 2.596 | –", "-1.19 | -2.37 | 1.394 | –", "-0.78 | -1.55 | 0.600 | (1.466)", "-0.39 | -0.77 | 0.147 | 0.986", "0.00 | 0.00 | 0.000 | 0.639", "0.25 | 0.50 | 0.060 | 0.417", "0.50 | 1.00 | 0.229 | 0.206", "0.75 | 1.50 | 0.482 | 0.056", "1.00 | 2.00 | 0.802 | 0.000", "1.40 | 2.80 | 1.516 | 0.164", "1.76 | 3.52 | 2.447 | 0.617", "2.13 | 4.25 | 3.743 | 1.414", "2.51 | 5.00 | (5.474) | 2.616"]}, "host_crystal": {"primitive_cell_Å": ["3.1071 0.0000 0.0000", "-1.5536 2.6908 0.0000", "0.0000 0.0000 4.9789"], "supercell_matrix": [[-4, 0, 0], [1, -2, 2], [2, 5, 0]], "nearest_image_Å": 12.4, "means_over_directions_in_r²SCAN": {"optical_permittivity": 4.24, "static_permittivity": 8.23, "mean_longitudinal_optical_phonon_meV": 113}, "masses_of_one_band_and_valley_in_HSE06": {"electron": {"density_of_states": 0.3, "harmonic_mean": 0.3}, "hole": {"density_of_states": 1.6, "harmonic_mean": 0.64}}}, "run_times": ["HSE06 relaxation and search for lower electronic states in our DFT code, 3 runs (160 atoms): 31 to 38 s each on one H100.", "HSE06 in our DFT code: both charges' relaxations, the points of both curves, and the searches for lower electronic states (160 atoms): 237 s on one H100.", "HSE06 relaxation of the perfect supercell, and band edges in the primitive cell, in our DFT code (160 atoms): 10 s on one H200.", "HSE06 electron–phonon couplings with the band edges in our DFT code (160 atoms): 147 s on one H100.", "DD-r²SCAN in our DFT code: both charges' relaxations, the points of both curves, and the searches for lower electronic states (160 atoms): 330 s on one H100.", "DD-r²SCAN relaxation of the perfect supercell, and band edges in the primitive cell, in our DFT code (160 atoms): 15 s on one H200.", "HISS in our DFT code: both charges' relaxations, the points of both curves, and the searches for lower electronic states (160 atoms): 323 s on one H100.", "HISS relaxation of the perfect supercell, and band edges in the primitive cell, in our DFT code (160 atoms): 26 s on one H200.", "r²SCAN in our DFT code: both charges' relaxations, the points of both curves, and the searches for lower electronic states (160 atoms): 870 s on 32 vCPUs (AMD EPYC 9755).", "r²SCAN relaxation of the perfect supercell, and band edges in the primitive cell, in our DFT code (160 atoms): 20 s on one H200."]}